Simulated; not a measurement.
{"formula": "HfZrSi2", "space_group": "Pmn2_1", "property": "plasma frequency and Fermi velocity", "method": {"name": "r²SCAN", "program": "The DFT code and BoltzTraP2 26.3.1", "known_error": "In our tests on 28 metals, its plasma frequencies missed the measured ones by 13% in the median and were mostly too high, most of all in the magnets Fe and FeSn, at 1.7 and 2.6 times the measured."}, "notes": ["BoltzTraP2 interpolated the bands from 1716 irreducible k-points. The sums over the Fermi surface are at 300 K, without spin–orbit coupling. The plasma frequency is Drude's, unscreened. All electrons are taken to have one mean free path λ, which isn't calculated. Correlations that make electrons heavier are left out."], "values": {"plasma_frequency_eV": 2.82, "rms_fermi_velocity_1e5_m_per_s": 5.08, "resistivity_times_mean_free_path_1e-16_ohm_m2": 32.6, "lowest_plasma_frequency_eV": 2.79, "highest_plasma_frequency_eV": 2.86, "resistivity_times_mean_free_path_along_best_axis_1e-16_ohm_m2": 30.5, "resistivity_times_mean_free_path_along_worst_axis_1e-16_ohm_m2": 34.9}, "structure": {"cell": {"a": 3.78, "b": 6.941, "c": 5.272}, "sites": [["Hf", "2a", 0, 0.0742, 0], ["Zr", "2a", 0, 0.5751, 0.2495], ["Si", "2a", 0, 0.2045, 0.5131], ["Si", "2a", 0, 0.7095, 0.7366]], "relaxed_in": "r²SCAN", "starting_structure": "a calculated one from the Open Quantum Materials Database"}, "ground_state": {"method": "r²SCAN", "program": "dft", "energy_above_hull_meV_per_atom": 1, "magnetic_order": "none"}, "notes_on_the_results": {"notes": ["The plasma frequency is 2.86 eV along a, 2.80 along b and 2.79 along c, with a root mean square of 2.82. On their own k-mesh, these sums have 0.20 states per eV and atom at the Fermi level.", "The resistivity times λ is 30.5 × 10⁻¹⁶ Ω m² along a, 32.8 along b and 34.9 along c, with a harmonic mean of 32.6."]}, "run_times": {"this_property": ["r²SCAN single point with band energies (8 atoms, 320 k-points, bands at 105 k-points): 42 s on 4 vCPUs (Intel Xeon).", "r²SCAN single point with band energies, 6 runs (8 atoms, 320 k-points): from 15 s (bands at 320 k-points) to 28 s (bands at 648 k-points) on 16 vCPUs, summing to 2.3 min.", "BoltzTraP2, band interpolation and Boltzmann transport, 4 runs (8 atoms): from 4 s (4 bands, 105 irreducible k-points) to 20 s (5 bands, 1,716 irreducible k-points) on 4 vCPUs, summing to 36 s.", "Together these used 43 vCPU-minutes."]}}